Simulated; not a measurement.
{"formula": "MnNi14Ga", "space_group": "Amm2", "property": "orbital make-up of the electronic states", "method": {"name": "r²SCAN, with Löwdin's projections of the states", "program": "our DFT code", "known_error": "In our tests on 61 crystals, our DFT code and VASP agreed within 0.05 eV on a centre and 1 point on a share nine times in ten, but another choice of orbitals often changes a share by 10 to 60% of itself, and typically moves a centre by 0.1 eV, or by 0.3 for an early metal's d and 0.7 for a metal's p."}, "notes": ["Our DFT code projects the states on free atoms' orbitals, made orthogonal by Löwdin's method, and our own script averages over energy, so counts and shares are approximate.", "A shell's centre is the mean energy of the middle 80% of its filled states, over all its element's atoms, and its marks are the means around their 10% and 90% points. Its count includes its share of the bonds, so a formally empty shell has one too.", "Energies are from the Fermi level, and states are counted down to −12 eV, or −17 for Ga 4s and Ga 4p. A shell may have gaps between its marks, so its centre is a mean and needn't be a level. Weight in a distant band can pull a mark far out, and the centre too.", "Densities of states are of both spins, and are converged to about 5%, except beside narrow peaks and in dips. Those at the Fermi level are averaged over about 0.1 eV, so beside a steep edge they take in its tail.", "The rest of the states lies in shells that aren't named, such as most elements' outer s, or in no orbital, as between the atoms. Most metals' empty p shells aren't projected on, so their neighbours' counts and shares take in part of that weight.", "The remaining notes are on the crystal's structure and ground state.", "r²SCAN can give a metal moments that are too large, or that the real one lacks, and can choose the wrong order."], "structure": {"cell": {"a": 8.123, "b": 4.999, "c": 8.562}, "sites": [["Mn", "2a", 0, 0, 0], ["Ni", "2b", 0.5, 0, 0.1658], ["Ni", "2b", 0.5, 0, 0.665], ["Ni", "4c", 0.2508, 0, 0.3329], ["Ni", "4c", 0.2531, 0, 0.833], ["Ni", "4d", 0, 0.2499, 0.7501], ["Ni", "4e", 0.5, 0.2492, 0.414], ["Ni", "8f", 0.2536, 0.2492, 0.0836], ["Ga", "2a", 0, 0, 0.5024]], "relaxed_in": "r²SCAN", "starting_structure": "a calculated one from the Alexandria database"}, "values": {"filled_shells": {"Mn 3d": {"electrons_per_atom": 5.7, "centre_eV": -2.89, "lower_mark_eV": -4.9, "upper_mark_eV": -1.0}, "Ni 3d": {"electrons_per_atom": 8.8, "centre_eV": -2.27, "lower_mark_eV": -4.2, "upper_mark_eV": -0.7}, "Ga 4s": {"electrons_per_atom": 1.3, "centre_eV": -8.01, "lower_mark_eV": -9.9, "upper_mark_eV": -2.9}, "Ga 4p": {"electrons_per_atom": 2.8, "centre_eV": -4.5, "lower_mark_eV": -7.0, "upper_mark_eV": -1.5}}, "states_at_the_fermi_level_per_eV_per_atom": 1.0, "mean_states_per_eV_per_atom_in_ranges_from_the_fermi_level": {"−1.5 to 0 eV": 1.73, "−0.3 to 0 eV": 0.98, "0 to 0.3 eV": 1.05, "0 to 1.5 eV": 0.64}, "shares_at_the_fermi_level_percent": {"Ni 3d": 88, "Mn 3d": 2, "Ga 4p": 1, "Ga 4s": 1, "the rest": 8}, "states_at_the_fermi_level_per_eV_per_atom_of_its_element": {"Mn 3d": 0.25, "Ni 3d": 1.01, "Ga 4s": 0.089, "Ga 4p": 0.23}}, "ground_state": {"method": "r²SCAN", "program": "our DFT code", "energy_above_hull_meV_per_atom": 55, "magnetic_order": "ferromagnetic"}, "notes_on_the_results": {"notes": ["Within 1.5 eV of the Fermi level the density of states, per eV and atom and averaged over about 0.1 eV, is highest (2.86) at −1.10 eV. Within 1.5 eV of the Fermi level it is lowest (0.39) at +0.95 eV."]}, "run_times": {"this_property": ["Our DFT code, r²SCAN single point with density of states (16 atoms, 320 k-points, 1,800-point k-mesh for the density of states, spin-polarised): 5.6 min on 16 vCPUs (Intel Xeon)."]}}